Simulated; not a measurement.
{"formula": "Sr2MgRhO6", "space_group": "I4/m", "property": "refractive index and optical absorption", "method": {"name": "r²SCAN by independent particles, moved to HSE06's gap, without excitons, local fields, phonons or spin–orbit coupling", "program": "dft", "known_error": "We have no test on magnets, and in our tests on 54 other crystals with direct gaps over 1.2 eV, it missed the refractive index measured below the gap by 3% on average."}, "notes": ["The onsets share the error of HSE06's gap. In our one test on a magnet of a 4d or 5d metal HSE06's gap was about 2 eV wider than the measured one, and in 44 magnetic insulators of 3d metals it missed by 0.7 eV on average.", "The remaining notes are on the crystal's structure and ground state.", "r²SCAN can choose the wrong magnetic order, or give one to a crystal that really has none."], "caution": "Some of these results are doubtful; see the notes after them.", "values": {"refractive_index_at_long_wavelengths": 2.96, "electronic_permittivity": 8.76, "refractive_index_at_589_nm": 2.17, "refractive_index_at_589_nm_by_polarisation": {"across c": 2.35, "along c": 1.76}, "birefringence_at_long_wavelengths": 0.053, "birefringence_at_589_nm": 0.602, "abbe_number": null, "onset_of_direct_absorption_at_1_per_μm_eV": 1.34, "onset_above_band_gap_eV": 0.33, "onset_of_direct_absorption_at_10_per_μm_eV": 1.64, "direct_absorption_at_589_nm_per_μm": 58, "efficiency_of_an_ideal_solar_cell_0.5_μm_thick_by_direct_absorption_percent": 24.5}, "structure": {"cell": {"a": 5.534, "c": 7.923}, "sites": [["Sr", "4d", 0, 0.5, 0.25], ["Mg", "2a", 0, 0, 0], ["Rh", "2b", 0, 0, 0.5], ["O", "4e", 0, 0, 0.2576], ["O", "8h", 0.2241, 0.2914, 0]], "relaxed_in": "r²SCAN", "starting_structure": "a calculated one from the Open Quantum Materials Database"}, "ground_state": {"method": "r²SCAN", "program": "dft", "energy_above_hull_meV_per_atom": 0, "magnetic_order": "antiferromagnetic", "kind_of_order_is_decided_in_this_method": false}, "notes_on_the_results": {"notes": ["Every transition is moved up by 0.72 eV, which makes the least direct gap 1.01 eV, as in HSE06. That is also its band gap.", "The transition across r²SCAN's least direct gap is forbidden or nearly so: its Kane energy 2|p|²/m is under 0.01 eV. The first transition at that point whose mean Kane energy is 1 eV or more lies 0.58 eV higher.", "Direct absorption that is under 1 per μm, but can still matter in a thick piece, begins at the least direct gap of 1.01 eV.", "Some polarisation reaches 1 per μm at 1.22 eV, and at 1.59 eV all of them do, a spread of 0.37 eV. By axis, it is first reached at 1.22 eV across c and 1.59 eV along c.", "Up to 8 eV, the mean ε₂, smoothed by 0.1 eV, has peaks of 20 at 1.9 eV, 4.4 at 5.3 eV and 3.9 at 7.5 eV.", "Light of 589 nm lies above the direct gap, so the index there is the real part of a complex one, which we haven't tested and which can change fast with the wavelength. The mean index doesn't rise from 656 nm to 486, where it is 3.67 and 1.76, so it has no Abbe number.", "Sunlight (AM1.5G) offers 47.7 mA/cm² above the band gap of 1.01 eV, of which a film 500 nm thick on a mirror, with no reflection at its front, absorbs 37.3. With only the radiative loss of a perfect absorber with that gap, a film's efficiency would be 24.5%. That is as uncertain as the absorption near the edge.", "The shift exceeds the gap that it corrects, so the strength of the absorption near the edge is uncertain. Where that absorption is strong, the index is uncertain too, even at long wavelengths. In a magnet one shift for all transitions is crude, and those within an ion's own shell, which colour many such crystals, are missing.", "HSE06 can hold up moments and open a false gap in a compound of a 4d or 5d metal that is really a metal, as many ruthenates and molybdates are.", "The remaining notes are on the crystal's structure and ground state.", "The crystal's relaxation began in space group R-3 with 10 atoms in the primitive cell, and didn't keep that symmetry, though it ended within 0.03 Å of some that it had lacked.", "The magnetic order is undecided, since the states that were compared may fill their orbitals differently.", "Without a U, the gap in r²SCAN of a compound with moments on an open d shell can be several times too narrow.", "The ground state leaves out spin–orbit coupling, which is strong on Rh, and can change or remove the moments, and with them the order and any gap."]}, "run_times": {"this_property": ["HSE06 single point with band energies (20 atoms, 32 k-points, bands at 3 k-points, spin-polarised): 37 s on 16 vCPUs (AMD EPYC).", "r²SCAN single point with independent-particle optics (20 atoms, 150 k-points, 75-point k-mesh for the optics, 168 bands, k·p interpolation between the k-points, spin-polarised): 69 s on 16 vCPUs (AMD EPYC).", "r²SCAN single point with independent-particle optics (20 atoms, 150 k-points, 1 k-point for the optics, 54 empty bands, spin-polarised): 59 s on 16 vCPUs (AMD EPYC).", "Together these used 44 vCPU-minutes."]}}